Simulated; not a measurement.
{"formula": "RbCaCrCl6", "space_group": "P-31c", "property": "magnetic ground state among collinear orders", "method": {"name": "r²SCAN+U+rVV10 (U = 1 eV on Cr)", "program": "dft", "known_error": "On oxides and halides with a U in our tests, it told rightly whether a magnet has a net moment or is an antiferromagnet in 158 of 184, missed measured ordered moments by 0.3 μB on average, and gave an order to 10 of 11 that really have none. Its competing phases and elements may have used any of our builds. Put on one zero, their energies agreed within 0.13 meV per atom in nine of ten, but about one magnetic run in fifty ended in another state."}, "notes": ["The moments are spins alone, and a site's is that within a sphere whose radius is about 0.4 of its atom's shortest bond.", "In our tests on five chlorides and bromides, the gap in r²SCAN with a U was up to 1.5 eV too narrow."], "caution": "Some of these results are doubtful; see the notes after them.", "structure": {"cell": {"a": 6.674, "c": 13.918}, "sites": [["Rb", "2b", 0, 0, 0], ["Ca", "2c", "1/3", "2/3", 0.25], ["Cr", "2d", "2/3", "1/3", 0.25], ["Cl", "12i", 0.0397, 0.3865, 0.6501]], "relaxed_in": "r²SCAN+U+rVV10 (U = 1 eV on Cr)", "starting_structure": "a calculated one from the Alexandria database"}, "values": {"magnetic_order": "ferromagnetic", "kind_of_order_is_decided_in_this_method": false, "net_moment_μB_per_formula_unit": 3.0, "magnetisation_T": 0.13, "site_moments_μB": {"Cr": 2.75}, "list_of_orders": [{"order": "spins opposed in none of the Cr–Cr pairs at 6.67 Å and all at 7.95 Å", "energy_meV_per_magnetic_atom": 0.0}, {"order": "parallel spins", "energy_meV_per_magnetic_atom": 0}, {"order": "spins opposed in none of the Cr–Cr pairs at 6.67 Å and half at 7.95 Å", "energy_meV_per_magnetic_atom": 0.0}, {"order": "spins opposed in 2/3 of the Cr–Cr pairs at 6.67 Å and 1/3 at 7.95 Å", "energy_meV_per_magnetic_atom": 0.1}]}, "ground_state": {"method": "r²SCAN+U+rVV10", "program": "dft", "energy_above_hull_meV_per_atom": 45}, "notes_on_the_results": {"notes": ["By their coarse meshes of k-points, the list's energies can be several meV off.", "The lowest orders that were compared lie within 1 meV per magnetic atom of each other, so in this method the crystal would order only below about 10 K, if at all, unless other pairs of spins couple more strongly.", "The magnetic order is undecided, since the lowest states are too close to rank with confidence. One of them has opposed spins and no net moment, and the values are for another.", "This is the lowest state found from seven collinear starts. The list's distances and energies, per Cr, are from rougher runs with fewer k-points, on the structure relaxed from parallel spins. With the full k-points, and relaxed only where that promised a gain, the best other state lies within 0.1 meV per Cr of it. In the rougher runs, an opposed order at +0.1 meV per Cr has a gap in r²SCAN+U+rVV10 that is 0.07 eV wider than parallel spins'. The list leaves out further states, from +0.1 up."]}}